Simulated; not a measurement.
{"formula": "ZnAlAsSe", "space_group": "R3m", "property": "second-order optical susceptibility", "method": {"name": "r²SCAN perturbation theory to third order, for the electrons at low frequency with the ions held", "program": "The DFT code, with our own scripts for the figures over directions", "known_error": "In our tests on 17 crystals with gaps over 1.5 eV in r²SCAN, a main entry was typically 15% from the one measured with infrared light and at worst 3 times it, in NaNO₂, and small entries were far rougher."}, "notes": ["The response has local fields but no excitons, and keeps r²SCAN's own gap, which is about 2.0 eV on its k-mesh, though a mesh can miss the band edges.", "d is half of χ⁽²⁾, in Voigt's notation with x along a and z along c. Symmetry, and Kleinman's at low frequency, gives the entries that aren't listed, and all change sign in the inverted crystal.", "A powder's d is Kurtz and Perry's root mean square over orientations, which ignores phase matching. The largest d is a size, without its sign.", "The remaining notes are on the crystal's structure and ground state.", "The gap in r²SCAN is typically 20 to 30% too narrow, by our tests."], "structure": {"cell": {"a": 4.011, "c": 19.63}, "sites": [["Zn", "3a", 0, 0, 0], ["Al", "3a", 0, 0, 0.496], ["As", "3a", 0, 0, 0.1234], ["Se", "3a", 0, 0, 0.6205]], "relaxed_in": "r²SCAN", "starting_structure": "a calculated one, made by putting other elements into a structure from the Materials Project or the Crystallography Open Database and relaxing it with the learned potential PET-OMat"}, "values": {"powder_d_pm_per_V": 22.2, "largest_d_with_pump_and_harmonic_polarised_alike_pm_per_V": 30.8, "light_polarised_for_that_d": "at θ = 69° from z and φ = −30° from x", "d_pm_per_V": {"d33": 29.0, "d22": -20.2, "d31": -16.7}, "refractive_indices_for_light_polarised": {"across c": 2.694, "along c": 2.717}, "miller_ratio_pm_per_V": 0.089}, "ground_state": {"method": "r²SCAN", "program": "dft", "energy_above_hull_meV_per_atom": 1, "magnetic_order": "none"}, "notes_on_the_results": {"notes": ["Miller's ratio is the powder's d over the cube of the mean linear susceptibility. The run bounds its own numerical error at 0.40 pm/V in an entry of d."]}, "run_times": {"this_property": ["r²SCAN DFPT Raman tensors and χ⁽²⁾ with their ground state (4 atoms, 6×6×6 k-mesh, 12×12×12 k-mesh for the field's response in a reduced basis): 8.7 min on 16 vCPUs (Intel Xeon)."]}}